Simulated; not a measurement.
{"formula": "Tl2Ba2AgO6", "space_group": "C2/m", "property": "orbital make-up of the electronic states", "method": {"name": "r²SCAN, with Löwdin's projections of the states", "program": "our DFT code", "known_error": "In our tests on 61 crystals, our DFT code and VASP agreed within 0.05 eV on a centre and 1 point on a share nine times in ten, but another choice of orbitals often changes a share by 10 to 60% of itself, and typically moves a centre by 0.1 eV, or by 0.3 for an early metal's d and 0.7 for a metal's p."}, "notes": ["Our DFT code projects the states on free atoms' orbitals, made orthogonal by Löwdin's method, and our own script averages over energy, so counts and shares are approximate.", "A shell's centre is the mean energy of the middle 80% of its filled states, over all its element's atoms, and its marks are the means around their 10% and 90% points. Its count includes its share of the bonds, so a formally empty shell has one too.", "What a shell has below the lowest energy that is counted, as in the 2s bands of N, O and F, is left out, so its count can be short.", "Energies are from the Fermi level, and states are counted down to −12 eV, or −17 for Tl 6s and Ba 5p. A shell may have gaps between its marks, so its centre is a mean and needn't be a level. Weight in a distant band can pull a mark far out, and the centre too.", "Densities of states are of both spins, and are converged to about 5%, except beside narrow peaks and in dips. Those at the Fermi level are averaged over about 0.1 eV, so beside a steep edge they take in its tail.", "The rest of the states lies in shells that aren't named, such as most elements' outer s, or in no orbital, as between the atoms. Most metals' empty p shells aren't projected on, so their neighbours' counts and shares take in part of that weight.", "The empty d shell of Ba is projected on for the shares, and not for the counts.", "The d shell of Ba is wide enough to take in part of the neighbours' states, so its weight at the Fermi level can be too high.", "These states are calculated without spin–orbit coupling, which would split Ba 5p and Tl 6p."], "caution": "The crystal's structure or ground state is in some doubt; see the notes after the results.", "structure": {"cell": {"a": 5.824, "b": 5.739, "c": 11.805, "beta": 103.93}, "sites": [["Tl", "4i", 0.1781, 0, 0.4058], ["Ag", "2a", 0, 0, 0], ["Ba", "4i", 0.42, 0, 0.8358], ["O", "4e", 0.25, 0.25, 0], ["O", "4i", 0.12, 0, 0.2325], ["O", "4i", 0.2552, 0, 0.5832]], "relaxed_in": "r²SCAN", "starting_structure": "a calculated one, made by putting other elements into a structure from the Materials Project or the Crystallography Open Database and relaxing it with the learned potential PET-OMat"}, "values": {"filled_shells": {"Tl 6s": {"electrons_per_atom": 1.0, "centre_eV": -7.08, "lower_mark_eV": -7.5, "upper_mark_eV": -5.2}, "Tl 6p": {"electrons_per_atom": 0.7, "centre_eV": -4.49, "lower_mark_eV": -6.3, "upper_mark_eV": -3.3}, "Ag 4d": {"electrons_per_atom": 9.3, "centre_eV": -4.44, "lower_mark_eV": -6.4, "upper_mark_eV": -1.7}, "Ba 5p": {"electrons_per_atom": 5.9, "centre_eV": -12.4, "lower_mark_eV": -12.9, "upper_mark_eV": -11.6}, "O 2p": {"electrons_per_atom": 4.9, "centre_eV": -3.59, "lower_mark_eV": -6.0, "upper_mark_eV": -2.0}}, "states_at_the_fermi_level_per_eV_per_atom": 0.13, "mean_states_per_eV_per_atom_in_ranges_from_the_fermi_level": {"−1.5 to 0 eV": 0.12, "−0.3 to 0 eV": 0.078, "0 to 0.3 eV": 0.16, "0 to 1.5 eV": 0.23}, "shares_at_the_fermi_level_percent": {"O 2p": 49, "Ag 4d": 18, "Tl 6s": 10, "Tl 6p": 3, "Ba 5d": 1, "the rest": 19}, "states_at_the_fermi_level_per_eV_per_atom_of_its_element": {"Tl 6s": 0.07, "Tl 6p": 0.025, "Ag 4d": 0.26, "Ba 5d": 0.007, "O 2p": 0.12}}, "ground_state": {"method": "r²SCAN", "program": "our DFT code", "energy_above_hull_meV_per_atom": 55, "magnetic_order": "none"}, "notes_on_the_results": {"notes": ["Within 1.5 eV of the Fermi level the density of states, per eV and atom and averaged over about 0.1 eV, is highest (0.73) at the lower end of that range. Within 1.5 eV of the Fermi level it is lowest (0.033) at −1.10 eV.", "The remaining notes are on the crystal's structure and ground state.", "By the formula's charges, there are holes on its Ag or its anions, which r²SCAN may spread too far. So the real crystal may have moments or a gap, as most other salts with such holes do in our calculations."]}, "run_times": {"this_property": ["Our DFT code, r²SCAN single point with density of states, 2 runs (11 atoms, 243 k-points, 1,536-point k-mesh for the density of states): 66 to 85 s each on 16 vCPUs (Intel Xeon).", "Of these, the runs added for the analysis of the shells (methods run: r²SCAN) used 23 vCPU-minutes.", "Of these, the runs added for the analysis of the Fermi level (methods run: r²SCAN) used 18 vCPU-minutes.", "A calculation may also rest on runs that weren't added for it."]}}